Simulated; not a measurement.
{"formula": "Os2MnAl", "space_group": "Fm-3m", "property": "plasma frequency and Fermi velocity", "method": {"name": "r²SCAN", "program": "The DFT code and BoltzTraP2 26.3.1", "known_error": "In our tests on 28 metals, its plasma frequencies missed the measured ones by 13% in the median and were mostly too high, most of all in the magnets Fe and FeSn, at 1.7 and 2.6 times the measured."}, "notes": ["BoltzTraP2 interpolated the bands from 213 irreducible k-points. The sums over the Fermi surface are at 300 K, without spin–orbit coupling, averaged over magnetic domains. The plasma frequency is Drude's, unscreened. All electrons are taken to have one mean free path λ, which isn't calculated. Correlations that make electrons heavier are left out.", "These are the figures of the magnetic order that is given, and can change much with that order.", "The remaining notes are on the crystal's structure and ground state.", "r²SCAN can give a metal moments that are too large, or that the real one lacks, and can choose the wrong order."], "caution": "The crystal's structure or ground state is in some doubt; see the notes after the results.", "values": {"plasma_frequency_eV": 2.94, "rms_fermi_velocity_1e5_m_per_s": 3.45, "resistivity_times_mean_free_path_1e-16_ohm_m2": 21.1}, "structure": {"cell": {"a": 5.964}, "sites": [["Os", "8c", 0.25, 0.25, 0.25], ["Mn", "4a", 0, 0, 0], ["Al", "4b", 0.5, 0.5, 0.5]], "relaxed_in": "r²SCAN", "starting_structure": "a calculated one from the Open Quantum Materials Database"}, "ground_state": {"method": "r²SCAN", "program": "dft", "energy_above_hull_meV_per_atom": 0, "magnetic_order": "antiferromagnetic"}, "notes_on_the_results": {"notes": ["On their own k-mesh, these sums have 0.37 states per eV and atom at the Fermi level.", "The remaining notes are on the crystal's structure and ground state.", "In its magnetic order, a distortion strains the crystal by up to 0.2%, which is averaged out in the structure that is given."]}, "run_times": {"this_property": ["r²SCAN single point with band energies, 3 runs (8 atoms, 864 k-points, spin-polarised): from 9 s (bands at 98 k-points) to 36 s (bands at 320 k-points) on 16 vCPUs (Intel Xeon), summing to 73 s.", "BoltzTraP2, band interpolation and Boltzmann transport, 2 runs (8 atoms, 12 bands): 5 s (213 irreducible k-points) and 8 s (98 irreducible k-points) on 4 vCPUs (AMD EPYC).", "Together these used 20 vCPU-minutes."]}}